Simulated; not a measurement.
{"material": "amorphous Mg₀.₇B₀.₃O₁.₁₅ on monolayer WS₂", "family": "amorphous insulators on monolayer channels", "design": {"channel": "WS2", "host": "Mg", "guest": "B", "share": 0.3, "nitrogen": 0}, "what": "one periodic stack of amorphous Mg₀.₇B₀.₃O₁.₁₅ and monolayer WS₂, with two interfaces", "formula": "Mg47W12B20H8O81S24", "method": "A stack is periodic, with one perfect trigonal prismatic sheet of 12 formula units between the two faces of a film of the insulator. The film was melted and quenched alone by the learned potential PET-MAD, with every mass set to 25 u, and four hydrogens on each face, which extra anions balance (two H₂O in an oxide). Restraints kept it within 21 Å, the anions apart, and each hydrogen on an anion near its face. That potential, with D3's dispersion, laid the sheet on the film and set the stack's height. Then r²SCAN+rVV10 relaxed its atoms for up to about eight steps at Γ, and r²SCAN at one other k-point lined up the sheet and the film's middle by the potentials at their atoms. The insulator's edges are medians over 6 cells of the glass alone, which PET-MAD quenched and r²SCAN relaxed. They are from PBE0 with 1/ε∞ of exact exchange, in one snapshot of PET-MAD's zero-point and 300 K vibrations. The sheet is cut from the 2H crystal, as r²SCAN+rVV10 relaxes that. Its edges are the free sheet's in HSE06, each moved as spin–orbit coupling moves r²SCAN's. The code is our DFT code, but for the crystal, the spin–orbit shifts and the glass's ε∞, which are VASP's.", "check_against_measurements": {"summary": "This method failed its check, against 20 barriers for holes by photoemission on MoS₂ and WS₂ of one or more layers. A change of insulator was 1.31 eV off (root mean square), where 0.5 was allowed and predicting no change gives 1.28. The values were 1.0 eV off, and the worst, one each of TiO₂ and ZnO, 2.5 eV. Three changes of channel on silica were 0.95 eV off, against 0.57. Six conduction edges by internal photoemission were from 0.4 eV too low to 1.4 eV too high. These figures are from before hydrogen was tethered to the anions in the melt. The channel's gap, which the barrier for electrons subtracts, is unchecked, as are the density, the permittivity and the bonds.", "properties": {}}, "caveats": ["The barriers rest on the dipoles of the film's faces, which the potential and the assumed amount of hydrogen set, and the standard errors leave that out. The potential feels no long-range field, and nothing keeps a film unpolarised. So a stack's barriers are for the film's middle, between faces whose own can differ by 2 eV. An insulator that is grown on a sheet may meet it quite differently, and its screening of the sheet's gap isn't included.", "A stack has a gap if r²SCAN gives it over 0.3 eV at its one k-point. The others are averaged in, and the mean is unsound if they are the majority.", "By our own rule, a cell is partly crystallised if its cations' strongest Bragg peak is over half a perfect crystal's. Glassy ones have 0.15 to 0.4 of it, and some lie between.", "The hybrid's gaps of these glasses can miss those of real films by about 2 eV either way. Silica's is 9.9 eV against a measured 8.9 (Afanas'ev and Stesmans, 2000).", "The quick quench leaves defects in some films, such as molecules of water, or silicon with under four anions."], "this_stack": {"electron_barrier_ev": 2.937, "hole_barrier_ev": 2.016, "r2scan_gap_at_one_k_point_ev": 1.979}, "mean_of_all_stacks": {"electron_barrier_ev": 3.022, "hole_barrier_ev": 1.932, "percent_with_a_gap": 100.0}, "partly_crystallised": false, "strongest_bragg_peak_of_the_cations": 0.198, "closest_pair_across_without_hydrogen": {"atoms": "S–O", "angstrom": 2.94}, "hydrogens_on_no_anion": 0, "quench_ps": 15.6, "structure_from_learned_potential": {"lattice_angstrom": [[10.97, 0.0, 0.0], [-5.485, 9.5, 0.0], [0.0, 0.0, 24.553]], "sites_fractional": [["W", 0.1504, 0.6556, 0.0725], ["S", 0.8158, 0.3205, 0.0085], ["S", 0.8168, 0.3231, 0.1355], ["W", 0.3165, 0.9876, 0.0733], ["S", 0.9842, 0.6556, 0.0082], ["S", 0.9825, 0.6559, 0.1352], ["W", 0.1501, 0.156, 0.0719], ["S", 0.8173, 0.8224, 0.0076], ["S", 0.8163, 0.8226, 0.1345], ["W", 0.317, 0.4886, 0.0718], ["S", 0.9837, 0.156, 0.0081], ["S", 0.9831, 0.1553, 0.1353], ["W", 0.4835, 0.8216, 0.0725], ["S", 0.1495, 0.4889, 0.0091], ["S", 0.1504, 0.4885, 0.1359], ["W", 0.4812, 0.3207, 0.0716], ["S", 0.1515, 0.9888, 0.0086], ["S", 0.1487, 0.9891, 0.1356], ["W", 0.6497, 0.6558, 0.0709], ["S", 0.3161, 0.3218, 0.0076], ["S", 0.3166, 0.323, 0.1353], ["W", 0.8164, 0.9891, 0.0715], ["S", 0.4828, 0.6555, 0.0079], ["S", 0.4845, 0.6542, 0.1356], ["W", 0.6504, 0.1543, 0.073], ["S", 0.317, 0.8222, 0.009], ["S", 0.3169, 0.8211, 0.1367], ["W", 0.8171, 0.4883, 0.0712], ["S", 0.4837, 0.1535, 0.0107], ["S", 0.4832, 0.1564, 0.1366], ["W", 0.9832, 0.8223, 0.0716], ["S", 0.6498, 0.4878, 0.0077], ["S", 0.6483, 0.4873, 0.1329], ["W", 0.983, 0.3218, 0.0722], ["S", 0.649, 0.9884, 0.0083], ["S", 0.6507, 0.9877, 0.1362], ["O", 0.1047, 0.7398, 0.529], ["O", 0.3917, 0.2366, 0.425], ["O", 0.9281, 0.478, 0.256], ["B", 0.3733, 0.3048, 0.4691], ["O", 0.2339, 0.4974, 0.8825], ["B", 0.1501, 0.2392, 0.3923], ["Mg", 0.1355, 0.0448, 0.5291], ["O", 0.9927, 0.2899, 0.6628], ["O", 0.6453, 0.8111, 0.8323], ["Mg", 0.8678, 0.1128, 0.3271], ["O", 0.1738, 0.6542, 0.3129], ["O", 0.7146, 0.1641, 0.6145], ["O", 0.1521, 0.6267, 0.7844], ["O", 0.1732, 0.788, 0.6745], ["O", 0.0891, 0.868, 0.2609], ["B", 0.4161, 0.7341, 0.5464], ["Mg", 0.4334, 0.1775, 0.5688], ["O", 0.328, 0.0726, 0.324], ["Mg", 0.439, 0.0157, 0.8277], ["O", 0.6142, 0.3916, 0.4952], ["O", 0.6125, 0.2785, 0.3349], ["Mg", 0.8069, 0.9871, 0.7997], ["O", 0.7956, 0.6026, 0.6701], ["O", 0.2906, 0.2754, 0.2647], ["O", 0.7737, 0.6434, 0.2359], ["O", 0.6486, 0.5116, 0.7826], ["O", 0.2245, 0.935, 0.8215], ["Mg", 0.5582, 0.6027, 0.8236], ["O", 0.6732, 0.0431, 0.2997], ["Mg", 0.7404, 0.8122, 0.5376], ["O", 0.4316, 0.8879, 0.3012], ["Mg", 0.292, 0.8877, 0.5407], ["O", 0.5566, 0.3747, 0.589], ["O", 0.9626, 0.9557, 0.786], ["B", 0.5673, 0.913, 0.2869], ["O", 0.4047, 0.9641, 0.7445], ["O", 0.5449, 0.7966, 0.5208], ["Mg", 0.7641, 0.1506, 0.4422], ["O", 0.5579, 0.0873, 0.4246], ["O", 0.4392, 0.8361, 0.8551], ["O", 0.6411, 0.5162, 0.3943], ["O", 0.9586, 0.3233, 0.3394], ["O", 0.0395, 0.3699, 0.7823], ["Mg", 0.3795, 0.6776, 0.3104], ["B", 0.6262, 0.4508, 0.5445], ["Mg", 0.1064, 0.5676, 0.534], ["Mg", 0.0679, 0.5818, 0.6636], ["B", 0.9292, 0.1344, 0.5319], ["O", 0.5441, 0.6451, 0.6533], ["Mg", 0.2382, 0.0443, 0.3981], ["O", 0.7765, 0.79, 0.4602], ["Mg", 0.4418, 0.4947, 0.3867], ["O", 0.8002, 0.1232, 0.5196], ["Mg", 0.6414, 0.6716, 0.2761], ["B", 0.5903, 0.7863, 0.651], ["O", 0.3032, 0.6113, 0.5241], ["O", 0.9989, 0.4309, 0.4769], ["Mg", 0.3698, 0.7073, 0.4462], ["O", 0.9353, 0.8001, 0.6143], ["O", 0.9751, 0.7521, 0.7625], ["Mg", 0.2109, 0.3801, 0.8173], ["O", 0.0366, 0.2601, 0.5515], ["Mg", 0.1309, 0.9339, 0.6435], ["B", 0.1318, 0.366, 0.6762], ["B", 0.0502, 0.4954, 0.7688], ["Mg", 0.68, 0.8131, 0.3964], ["O", 0.0897, 0.2379, 0.4425], ["Mg", 0.2125, 0.3587, 0.5081], ["O", 0.1787, 0.6158, 0.4087], ["O", 0.1053, 0.9561, 0.4578], ["Mg", 0.187, 0.8118, 0.7559], ["O", 0.9393, 0.0148, 0.5285], ["Mg", 0.0749, 0.7658, 0.4526], ["Mg", 0.3036, 0.652, 0.8333], ["O", 0.475, 0.4823, 0.3007], ["Mg", 0.1432, 0.0863, 0.2894], ["Mg", 0.0779, 0.4042, 0.4053], ["B", 0.6267, 0.1623, 0.6535], ["O", 0.804, 0.0227, 0.3998], ["B", 0.7507, 0.6079, 0.3602], ["O", 0.8671, 0.8372, 0.7016], ["O", 0.2059, 0.3009, 0.6958], ["O", 0.3961, 0.8138, 0.5856], ["O", 0.0699, 0.0819, 0.6482], ["B", 0.1674, 0.1613, 0.6855], ["O", 0.1074, 0.1115, 0.3675], ["O", 0.8532, 0.5798, 0.3444], ["O", 0.4524, 0.1339, 0.8888], ["O", 0.945, 0.482, 0.7317], ["Mg", 0.4142, 0.2789, 0.8637], ["Mg", 0.6185, 0.9991, 0.563], ["Mg", 0.9204, 0.646, 0.5663], ["O", 0.2266, 0.2256, 0.8391], ["O", 0.3586, 0.8804, 0.4619], ["Mg", 0.9453, 0.9875, 0.4407], ["O", 0.8962, 0.5773, 0.4634], ["B", 0.3386, 0.4139, 0.2763], ["O", 0.2289, 0.0958, 0.7141], ["O", 0.3814, 0.56, 0.7858], ["B", 0.8961, 0.4539, 0.4556], ["Mg", 0.3917, 0.6008, 0.7091], ["O", 0.6981, 0.8813, 0.6169], ["Mg", 0.4495, 0.2768, 0.3053], ["B", 0.5734, 0.884, 0.8383], ["O", 0.5195, 0.8286, 0.6873], ["Mg", 0.5967, 0.5001, 0.6492], ["Mg", 0.9363, 0.6641, 0.2744], ["O", 0.4941, 0.477, 0.8862], ["O", 0.8032, 0.0609, 0.7294], ["O", 0.2327, 0.3692, 0.37], ["Mg", 0.8724, 0.0164, 0.6649], ["O", 0.3044, 0.2345, 0.5167], ["O", 0.392, 0.4382, 0.4643], ["Mg", 0.3772, 0.8844, 0.6623], ["Mg", 0.6003, 0.3126, 0.4181], ["O", 0.7983, 0.346, 0.4232], ["B", 0.8632, 0.742, 0.6605], ["Mg", 0.1687, 0.0714, 0.7946], ["Mg", 0.0855, 0.4506, 0.2828], ["Mg", 0.5266, 0.0769, 0.3403], ["Mg", 0.2494, 0.8771, 0.3005], ["B", 0.4723, 0.0126, 0.4677], ["O", 0.6665, 0.2049, 0.7064], ["O", 0.5167, 0.3666, 0.7071], ["Mg", 0.8161, 0.3847, 0.3343], ["O", 0.2482, 0.0119, 0.5809], ["Mg", 0.4394, 0.1559, 0.7178], ["B", 0.9355, 0.8474, 0.7524], ["B", 0.1655, 0.6894, 0.3667], ["Mg", 0.6033, 0.0043, 0.7372], ["O", 0.2042, 0.5102, 0.6741], ["Mg", 0.8248, 0.563, 0.7454], ["O", 0.4717, 0.6905, 0.3846], ["O", 0.9705, 0.5052, 0.5943], ["O", 0.7524, 0.7277, 0.3427], ["Mg", 0.9055, 0.3051, 0.5932], ["O", 0.4892, 0.259, 0.7914], ["O", 0.5686, 0.7957, 0.2701], ["O", 0.4831, 0.0979, 0.6419], ["O", 0.966, 0.0749, 0.269], ["B", 0.55, 0.3807, 0.7613], ["O", 0.4987, 0.0657, 0.5205], ["O", 0.7179, 0.5989, 0.5496], ["Mg", 0.7259, 0.5946, 0.4658], ["Mg", 0.8723, 0.2649, 0.7268], ["O", 0.1549, 0.8073, 0.375], ["O", 0.6434, 0.0221, 0.8187], ["O", 0.2773, 0.4939, 0.2669], ["H", 0.9261, 0.0543, 0.2332], ["H", 0.0887, 0.8827, 0.2221], ["H", 0.7395, 0.5788, 0.2059], ["H", 0.8791, 0.4322, 0.223], ["H", 0.1731, 0.4728, 0.9134], ["H", 0.4191, 0.4859, 0.903], ["H", 0.1737, 0.8992, 0.855], ["H", 0.4615, 0.1086, 0.9252]]}, "structure_after_r2scan": {"lattice_angstrom": [[10.97, 0.0, 0.0], [-5.485, 9.5, 0.0], [0.0, 0.0, 24.553]], "sites_fractional": [["W", 0.106, 0.6821, 0.0694], ["S", 0.7706, 0.348, 0.0064], ["S", 0.7713, 0.3484, 0.1341], ["W", 0.2712, 0.0148, 0.0707], ["S", 0.9379, 0.6818, 0.0058], ["S", 0.9411, 0.6825, 0.1331], ["W", 0.105, 0.1825, 0.0703], ["S", 0.7716, 0.8487, 0.0061], ["S", 0.7717, 0.8485, 0.1342], ["W", 0.2722, 0.5151, 0.0696], ["S", 0.9382, 0.1818, 0.0062], ["S", 0.9381, 0.1822, 0.1342], ["W", 0.4386, 0.8483, 0.0701], ["S", 0.1045, 0.5144, 0.006], ["S", 0.1062, 0.5156, 0.1336], ["W", 0.4368, 0.3483, 0.0704], ["S", 0.1053, 0.0155, 0.0064], ["S", 0.1044, 0.0154, 0.1342], ["W", 0.6049, 0.6824, 0.0701], ["S", 0.2712, 0.3478, 0.0058], ["S", 0.2709, 0.3493, 0.1342], ["W", 0.7715, 0.0152, 0.0703], ["S", 0.4389, 0.6822, 0.0057], ["S", 0.4378, 0.6813, 0.134], ["W", 0.6043, 0.1814, 0.0707], ["S", 0.2727, 0.8498, 0.0059], ["S", 0.2718, 0.8475, 0.1341], ["W", 0.7717, 0.5154, 0.0702], ["S", 0.437, 0.1822, 0.0077], ["S", 0.4375, 0.1819, 0.1348], ["W", 0.9381, 0.8485, 0.0701], ["S", 0.6051, 0.5152, 0.0066], ["S", 0.6024, 0.514, 0.1333], ["W", 0.9381, 0.3483, 0.0701], ["S", 0.605, 0.0155, 0.0063], ["S", 0.6046, 0.0144, 0.1344], ["O", 0.1125, 0.7338, 0.529], ["O", 0.4007, 0.2334, 0.4242], ["O", 0.9361, 0.4763, 0.2542], ["B", 0.3824, 0.3002, 0.4689], ["O", 0.2448, 0.4888, 0.8845], ["B", 0.1592, 0.2341, 0.3918], ["Mg", 0.1457, 0.0391, 0.5296], ["O", 0.0072, 0.2875, 0.6644], ["O", 0.6598, 0.8044, 0.8346], ["Mg", 0.8761, 0.1081, 0.3267], ["O", 0.183, 0.6502, 0.3124], ["O", 0.7277, 0.1581, 0.6148], ["O", 0.1658, 0.6214, 0.7866], ["O", 0.1859, 0.7823, 0.6754], ["O", 0.096, 0.8607, 0.2594], ["B", 0.4259, 0.7285, 0.5464], ["Mg", 0.4443, 0.1716, 0.5689], ["O", 0.3347, 0.0672, 0.323], ["Mg", 0.4553, 0.0096, 0.8282], ["O", 0.6246, 0.3868, 0.4951], ["O", 0.6196, 0.2738, 0.3344], ["Mg", 0.8199, 0.9802, 0.8003], ["O", 0.8082, 0.5964, 0.6722], ["O", 0.2987, 0.2707, 0.2629], ["O", 0.7763, 0.6385, 0.233], ["O", 0.662, 0.5025, 0.7854], ["O", 0.2407, 0.9305, 0.8233], ["Mg", 0.5726, 0.5958, 0.8257], ["O", 0.6823, 0.039, 0.2981], ["Mg", 0.7499, 0.8072, 0.5374], ["O", 0.4399, 0.883, 0.3011], ["Mg", 0.3006, 0.8813, 0.5408], ["O", 0.5689, 0.3685, 0.5895], ["O", 0.9769, 0.9508, 0.7882], ["B", 0.5755, 0.9085, 0.2861], ["O", 0.4182, 0.9573, 0.7453], ["O", 0.5542, 0.7899, 0.5205], ["Mg", 0.7723, 0.144, 0.4419], ["O", 0.5658, 0.0817, 0.4238], ["O", 0.453, 0.8287, 0.8574], ["O", 0.6495, 0.5125, 0.3946], ["O", 0.9676, 0.3188, 0.3381], ["O", 0.0544, 0.3641, 0.7845], ["Mg", 0.3873, 0.6729, 0.3098], ["B", 0.6383, 0.4452, 0.5449], ["Mg", 0.1141, 0.5612, 0.5337], ["Mg", 0.0818, 0.576, 0.6651], ["B", 0.9372, 0.1269, 0.532], ["O", 0.5563, 0.6373, 0.6539], ["Mg", 0.2474, 0.0395, 0.3978], ["O", 0.7868, 0.7848, 0.4599], ["Mg", 0.4501, 0.4903, 0.3872], ["O", 0.8078, 0.1128, 0.5183], ["Mg", 0.6458, 0.6649, 0.2768], ["B", 0.6021, 0.7785, 0.6513], ["O", 0.3114, 0.6064, 0.5242], ["O", 0.0072, 0.4251, 0.4765], ["Mg", 0.3789, 0.7017, 0.4461], ["O", 0.9478, 0.7957, 0.6171], ["O", 0.9897, 0.7475, 0.7637], ["Mg", 0.2265, 0.3727, 0.8182], ["O", 0.0439, 0.2534, 0.5516], ["Mg", 0.1439, 0.9291, 0.6447], ["B", 0.1461, 0.3617, 0.678], ["B", 0.0642, 0.4895, 0.7709], ["Mg", 0.6894, 0.8085, 0.3968], ["O", 0.0988, 0.2327, 0.4421], ["Mg", 0.2213, 0.3528, 0.5089], ["O", 0.1879, 0.6107, 0.4081], ["O", 0.1167, 0.9525, 0.4579], ["Mg", 0.201, 0.8063, 0.757], ["O", 0.9494, 0.0082, 0.5292], ["Mg", 0.0836, 0.7615, 0.4525], ["Mg", 0.3167, 0.6447, 0.8352], ["O", 0.4803, 0.4772, 0.301], ["Mg", 0.152, 0.0817, 0.2887], ["Mg", 0.0866, 0.3986, 0.4048], ["B", 0.6394, 0.1565, 0.6538], ["O", 0.8135, 0.0176, 0.3991], ["B", 0.7583, 0.6027, 0.3598], ["O", 0.8767, 0.8303, 0.7043], ["O", 0.2188, 0.2951, 0.698], ["O", 0.4077, 0.8094, 0.5857], ["O", 0.0812, 0.0762, 0.6502], ["B", 0.1795, 0.1553, 0.6873], ["O", 0.1176, 0.1069, 0.3668], ["O", 0.8587, 0.573, 0.3427], ["O", 0.4807, 0.1317, 0.8902], ["O", 0.9591, 0.476, 0.7337], ["Mg", 0.4308, 0.2698, 0.8651], ["Mg", 0.6285, 0.9939, 0.5629], ["Mg", 0.9327, 0.6422, 0.5697], ["O", 0.2431, 0.2191, 0.8416], ["O", 0.3672, 0.8744, 0.4617], ["Mg", 0.9555, 0.9834, 0.4408], ["O", 0.9066, 0.5728, 0.4603], ["B", 0.3447, 0.4085, 0.2755], ["O", 0.2414, 0.0893, 0.7156], ["O", 0.3966, 0.5544, 0.7878], ["B", 0.9053, 0.4486, 0.4543], ["Mg", 0.4067, 0.595, 0.7109], ["O", 0.7089, 0.8737, 0.6171], ["Mg", 0.4555, 0.2726, 0.3067], ["B", 0.5866, 0.8764, 0.8397], ["O", 0.5319, 0.8214, 0.6878], ["Mg", 0.6098, 0.4929, 0.6503], ["Mg", 0.9393, 0.6595, 0.2733], ["O", 0.5018, 0.4667, 0.8879], ["O", 0.817, 0.0549, 0.7302], ["O", 0.2416, 0.3645, 0.3692], ["Mg", 0.8827, 0.0073, 0.6653], ["O", 0.3148, 0.229, 0.5166], ["O", 0.4, 0.4335, 0.4646], ["Mg", 0.3892, 0.8774, 0.6625], ["Mg", 0.6091, 0.3077, 0.4182], ["O", 0.807, 0.3396, 0.4221], ["B", 0.875, 0.7364, 0.663], ["Mg", 0.1832, 0.0656, 0.7962], ["Mg", 0.0931, 0.449, 0.2822], ["Mg", 0.5346, 0.0725, 0.3397], ["Mg", 0.2568, 0.8715, 0.3002], ["B", 0.4811, 0.0069, 0.4673], ["O", 0.6793, 0.1975, 0.7069], ["O", 0.5308, 0.3607, 0.7089], ["Mg", 0.8233, 0.3788, 0.3348], ["O", 0.2587, 0.006, 0.5814], ["Mg", 0.4528, 0.1496, 0.7182], ["B", 0.9483, 0.8419, 0.7545], ["B", 0.1742, 0.6849, 0.3664], ["Mg", 0.6165, 0.9969, 0.7372], ["O", 0.2196, 0.506, 0.6761], ["Mg", 0.8389, 0.557, 0.7476], ["O", 0.4811, 0.6865, 0.384], ["O", 0.9841, 0.5012, 0.5958], ["O", 0.7604, 0.7229, 0.3419], ["Mg", 0.9189, 0.3012, 0.5952], ["O", 0.5026, 0.2494, 0.7926], ["O", 0.5761, 0.7912, 0.2682], ["O", 0.4957, 0.0915, 0.6422], ["O", 0.972, 0.0649, 0.2687], ["B", 0.5636, 0.3727, 0.7631], ["O", 0.5083, 0.0602, 0.5201], ["O", 0.7312, 0.5934, 0.5501], ["Mg", 0.7371, 0.5897, 0.4661], ["Mg", 0.8854, 0.2589, 0.7282], ["O", 0.1634, 0.8027, 0.3746], ["O", 0.6553, 0.0135, 0.8189], ["O", 0.2837, 0.4887, 0.2653], ["H", 0.9157, 0.0198, 0.2371], ["H", 0.0935, 0.8747, 0.2207], ["H", 0.7329, 0.5569, 0.2096], ["H", 0.8811, 0.4245, 0.2231], ["H", 0.1698, 0.4586, 0.9103], ["H", 0.4215, 0.4709, 0.9023], ["H", 0.1866, 0.8892, 0.8558], ["H", 0.4952, 0.1042, 0.9254]]}, "definitions": "The barrier for holes is the channel's valence edge less the insulator's, and that for electrons is the insulator's conduction edge less the channel's. By our own rule, the glass's valence edge passes over one filled level for every 20 anions, which in oxides usually puts it 0.2 to 0.7 eV under the highest, and with nitrogen can put it further. Its conduction edge passes over up to as many empty levels that are spread over fewer than ten atoms.", "run_times": ["r²SCAN and HSE06 on the channel in our DFT code, 2 runs (3 to 12 atoms): 22 to 28 s each on 16 vCPUs (AMD EPYC, Intel Xeon).", "melt, quench and vibrations of the glass with PET-MAD, 6 runs (129 atoms): 2,353 to 2,825 s each on 4 vCPUs (AMD EPYC).", "r²SCAN relaxation of the glass in our DFT code, 6 runs (129 atoms): 136 to 597 s each on 16 vCPUs (AMD EPYC, Intel Xeon).", "levels of the glass in our DFT code, once with HSE06 and twice with dielectric-dependent PBE0, 6 runs (129 atoms): 251 to 660 s each on 16 vCPUs (Intel Xeon).", "melt and quench of the film with PET-MAD, 16 runs (156 atoms): 1,926 to 3,214 s each on 4 vCPUs (AMD EPYC).", "relaxation of the sheet on the film with PET-MAD and D3, 16 runs (192 atoms): 480 to 947 s each on 4 vCPUs (AMD EPYC, Intel Xeon).", "r²SCAN+rVV10 relaxation of the stack in our DFT code, 16 runs (192 atoms): 54 to 220 s each on 16 vCPUs (AMD EPYC, Intel Xeon)."]}